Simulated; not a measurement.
{"formula": "Nb2V2W", "space_group": "Cmcm", "property": "plasma frequency and Fermi velocity", "method": {"name": "r²SCAN", "program": "The DFT code and BoltzTraP2 26.3.1", "known_error": "In our tests on 28 metals, its plasma frequencies missed the measured ones by 13% in the median and were mostly too high, most of all in the magnets Fe and FeSn, at 1.7 and 2.6 times the measured."}, "notes": ["BoltzTraP2 interpolated the bands from 2810 irreducible k-points. The sums over the Fermi surface are at 300 K, without spin–orbit coupling. The plasma frequency is Drude's, unscreened. All electrons are taken to have one mean free path λ, which isn't calculated. Correlations that make electrons heavier are left out.", "These are the figures of the magnetic order that is given, and can change much with that order."], "caution": "The crystal's structure or ground state is in some doubt; see the notes after the results.", "values": {"plasma_frequency_eV": 4.36, "rms_fermi_velocity_1e5_m_per_s": 3.4, "resistivity_times_mean_free_path_1e-16_ohm_m2": 9.77, "lowest_plasma_frequency_eV": 2.69, "highest_plasma_frequency_eV": 5.75, "resistivity_times_mean_free_path_along_best_axis_1e-16_ohm_m2": 6.06, "resistivity_times_mean_free_path_along_worst_axis_1e-16_ohm_m2": 21.1}, "structure": {"cell": {"a": 3.188, "b": 22.008, "c": 4.486}, "sites": [["Nb", "4c", 0, 0.1414, 0.25], ["Nb", "4c", 0, 0.752, 0.25], ["V", "4c", 0, 0.5425, 0.25], ["V", "4c", 0, 0.9553, 0.25], ["W", "4c", 0, 0.3592, 0.25]], "relaxed_in": "r²SCAN", "starting_structure": "a calculated one from the Alexandria database"}, "ground_state": {"method": "r²SCAN", "program": "dft", "energy_above_hull_meV_per_atom": 83, "magnetic_order": "antiferromagnetic"}, "notes_on_the_results": {"notes": ["The plasma frequency is 5.75 eV along a, 4.10 along c and 2.69 along b, with a root mean square of 4.36. On their own k-mesh, these sums have 0.99 states per eV and atom at the Fermi level.", "The resistivity times λ is 6.06 × 10⁻¹⁶ Ω m² along a, 10.5 along c and 21.1 along b, with a harmonic mean of 9.77.", "The remaining notes are on the crystal's structure and ground state.", "Only some starts reach its moments, and DFT often gives such a metal moments that the real one lacks, so this one's may not be real.", "In its magnetic order, a distortion shifts atoms by up to 0.01 Å, which is averaged out in the structure that is given."]}, "run_times": {"this_property": ["r²SCAN single point with band energies, 16 runs (20 atoms, 400 k-points, spin-polarised): from 82 s to 5.3 min (both of those: bands at 351 k-points) on 16 vCPUs, summing to 39 min.", "BoltzTraP2, band interpolation and Boltzmann transport, 4 runs (20 atoms, 36 bands): from 8 s (136 irreducible k-points) to 83 s (2,810 irreducible k-points) on 4 vCPUs (AMD EPYC), summing to 2.0 min.", "Together these used 11 vCPU-hours."]}}